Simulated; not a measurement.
{"material": "amorphous SiO₂/largely crystalline HfO₂ with an oxide layer of 75% P and 25% Po", "family": "dipole layers between amorphous silica and largely crystalline hafnia", "design": {"dopant": "P", "codopant": "Po", "share": 25}, "added_cations_1e14_per_cm2": {"P": 5.44, "Po": 1.81}, "method": "Learned potentials made this structure. NEP89 quenched the two films, and PET-MAD relaxed them, and then, with every mass set to 25 u, melted the middle of the stack at 5000 K, held it at 3200 K for 4.5 ps, cooled it to 1400 K in 9 ps and then to 100 K, and relaxed it. r²SCAN at 500 eV (PAW, Γ point, dipole correction) then relaxed it for up to 12 steps, towards 0.12 eV/Å. Atoms tagged 0 stayed where the potentials put them, and those tagged 2 moved as one body. The undoped stacks' and crystalline oxides' values were calculated beforehand in the DFT code, with the same PAW files. A threshold shift is the vacuum step of a blank, which is the same stack with a layer of HfO₂, less this stack's. In trials with P alone, no chain of bonds joined the silica to the hafnia in 3 of 16 cells. The shift of such a cell is that of two separate faces with the oxide between them, and not of a bonded gate stack.", "check_against_measurements": "This method missed its check: for six elements, differences between mean shifts were 0.32 V off, where 0.25 was allowed and predicting no change gives 0.44. That supports a large change's direction, and not its size. The other quantities are unchecked. No measured shift was compared for P. No measured shift was compared for Po.", "limits": "There is no silicon channel, gate metal or fixed charge, and the layer was put at the interface by hand. The potentials have no explicit long-range electrostatics. PET-MAD's energies favour large dipoles more than r²SCAN's do, so it probably exaggerates differences between layers. The slab's free faces can set its gap. The melt's height is fixed by an assumed volume for each oxide, which the added thickness mostly repeats.", "note": "This is one small glass. Its step scatters from glass to glass by 0.6 to 1.2 V, depending on the layer, so only the mean of many is a prediction. A state's shares are as the DFT code divides it among the atoms, and another division would give other shares.", "zero_of_the_shifts": "The blank only adds HfO₂ to HfO₂, which should shift nothing, yet its vacuum step lies 0.26 ± 0.05 V from that of the stack with no layer, for an unknown cause. So the zero of these shifts is unsure by about that much, and those from the blank were mostly more negative than the measured ones.", "threshold_shift_of_all_cells_V": {"mean": -1.216, "standard_error": 0.086, "cells": 121, "mean_from_the_stack_with_no_layer": -0.967}, "r2SCAN": {"vacuum_step_hafnia_less_silica_eV": 0.372, "slab_gap_eV": 2.795, "highest_filled_state_shares": {"Si": 0.0, "O": 0.96, "Hf": 0.04, "P": 0.0, "Po": 0.0}, "lowest_empty_state_shares": {"Si": 0.01, "O": 0.48, "Hf": 0.02, "P": 0.03, "Po": 0.47}, "threshold_shift_V": -1.912, "largest_force_left_eV_per_angstrom": 0.051, "dopants": {"P": {"effective_coordination_number": 3.93, "oxygen_bond_angstrom": 1.537, "share_of_its_oxygens_on_Si": 0.26, "share_of_its_oxygens_on_Hf": 0.61}, "Po": {"effective_coordination_number": 3.41, "oxygen_bond_angstrom": 2.041, "share_of_its_oxygens_on_Si": 0.38, "share_of_its_oxygens_on_Hf": 0.5}}, "Si_O_Si_bridges": 43, "oxygens_on_one_Si": 11, "O_O_bonds": 0}, "structure_from_the_learned_potentials": {"cell_angstrom": [10.5, 10.5, 31.0], "elements": "Si O Si O O O O Si Si Si O Si Si O O O O O Si O O O Si Si O O Si O O Si Si O Si O O O O O Si O O Si O O O O O Si Si O O O O Si Si O O O O O O Si Si O O O O Si O Si O O O Hf Hf O Hf Hf O Hf Hf O O O O O O O O O Hf Hf Hf O O O O O O O Hf Hf Hf Hf O O O O Hf O O O Hf O O Hf O O O O O Hf O O O O O Hf O O O O Hf O Hf Hf Hf Hf O O O O O Hf O O P P O O O O O O O O O O O P O P P P O Po O O O Po O", "tags": "111110010000110110011101010101100001001110000101001011000001110010111011222111211211211111222111121211121212111112122212112122121112111112111221111111111111111111111111111", "positions_angstrom": [[6.466, 6.675, 10.078], [1.91, 6.26, 13.571], [1.23, 3.683, 10.903], [0.982, 10.052, 17.304], [7.313, 0.142, 10.291], [4.228, 0.771, 6.346], [3.615, 0.023, 8.701], [10.327, 6.418, 10.529], [8.544, 1.323, 6.462], [1.654, 8.799, 6.967], [7.317, 7.693, 6.444], [6.32, 3.353, 6.498], [7.971, 5.552, 12.44], [6.947, 2.788, 10.485], [10.498, 6.438, 8.888], [6.652, 5.654, 11.309], [8.897, 6.266, 11.212], [3.289, 8.769, 6.797], [4.272, 9.977, 7.316], [6.819, 8.163, 10.558], [3.79, 0.821, 12.299], [9.388, 5.41, 13.563], [1.027, 1.058, 6.178], [5.661, 2.948, 9.505], [3.034, 5.487, 8.363], [4.531, 1.957, 10.094], [7.544, 6.204, 7.086], [0.241, 7.99, 11.17], [8.376, 9.32, 8.327], [5.178, 0.596, 13.098], [7.305, 2.516, 12.036], [3.107, 3.1, 7.472], [0.102, 6.146, 7.308], [7.594, 2.522, 5.914], [7.888, 10.376, 6.046], [8.555, 1.449, 12.226], [9.104, 5.886, 6.779], [1.35, 9.315, 8.508], [3.281, 1.725, 11.074], [9.872, 0.383, 10.113], [0.653, 5.171, 11.172], [2.081, 4.222, 8.008], [1.308, 1.248, 7.783], [0.946, 4.78, 7.0], [2.177, 1.953, 5.399], [2.623, 3.137, 11.555], [8.712, 1.345, 8.107], [7.133, 9.451, 11.382], [7.343, 9.203, 7.047], [6.665, 4.953, 6.506], [6.091, 1.916, 12.931], [1.139, 9.95, 5.919], [6.024, 9.85, 12.474], [3.98, 5.637, 9.669], [8.544, 0.18, 9.231], [5.803, 9.532, 7.438], [6.145, 2.661, 7.977], [0.892, 7.412, 6.658], [7.179, 6.339, 8.665], [7.79, 3.898, 12.685], [1.347, 3.591, 9.304], [9.998, 1.109, 11.551], [2.012, 0.276, 8.895], [4.918, 3.121, 5.661], [3.15, 5.738, 11.043], [10.025, 1.533, 5.818], [2.029, 0.899, 10.384], [1.16, 0.916, 16.464], [5.007, 4.399, 9.584], [3.613, 2.255, 6.172], [4.908, 6.944, 9.627], [0.168, 2.576, 11.513], [2.094, 9.703, 23.752], [9.1, 8.032, 24.882], [0.361, 5.595, 23.274], [3.656, 6.83, 17.405], [9.107, 2.685, 22.657], [2.122, 8.381, 17.576], [9.11, 4.606, 23.779], [1.28, 2.971, 18.886], [5.469, 7.488, 17.014], [7.351, 6.787, 25.01], [5.55, 5.903, 15.492], [3.862, 3.643, 22.243], [5.598, 1.64, 24.456], [8.602, 8.869, 17.231], [7.392, 3.677, 22.305], [7.233, 6.529, 13.609], [2.091, 7.326, 19.305], [8.296, 3.506, 15.777], [3.841, 0.304, 24.289], [7.342, 0.304, 24.3], [5.598, 8.04, 24.875], [7.234, 1.115, 22.479], [6.004, 2.257, 20.573], [7.247, 6.727, 17.539], [3.728, 6.263, 21.272], [3.853, 9.226, 25.592], [0.376, 8.962, 21.705], [9.101, 1.636, 24.472], [0.294, 0.2, 20.696], [8.383, 2.242, 17.297], [3.813, 0.304, 20.49], [3.861, 5.598, 23.272], [0.316, 6.406, 21.372], [2.1, 1.64, 24.454], [0.583, 4.536, 15.422], [2.089, 7.133, 23.075], [3.671, 5.848, 19.259], [3.845, 1.115, 22.352], [7.398, 6.416, 21.343], [7.445, 8.91, 21.533], [2.086, 2.713, 22.651], [5.611, 4.612, 23.769], [1.842, 1.931, 20.532], [0.34, 0.302, 24.299], [5.591, 7.132, 23.07], [3.85, 6.785, 25.013], [3.828, 8.899, 21.474], [0.346, 9.222, 25.6], [2.08, 9.894, 19.908], [7.561, 0.216, 20.615], [7.34, 9.225, 25.6], [5.299, 7.278, 19.254], [2.11, 4.61, 23.771], [0.351, 6.781, 25.019], [9.235, 9.605, 20.044], [7.366, 5.596, 23.272], [0.349, 3.659, 22.222], [9.164, 1.57, 20.868], [9.85, 2.83, 18.448], [5.6, 9.705, 23.74], [0.294, 6.459, 14.875], [2.126, 4.655, 18.951], [2.032, 7.936, 21.2], [9.131, 7.65, 21.04], [5.647, 2.748, 22.686], [2.097, 8.035, 24.881], [1.952, 2.005, 17.347], [1.35, 7.5, 16.123], [0.493, 1.104, 22.51], [9.103, 7.129, 23.074], [9.094, 9.699, 23.754], [5.677, 7.963, 21.099], [4.682, 0.308, 14.634], [8.579, 9.094, 12.1], [10.082, 8.852, 12.353], [3.391, 10.003, 15.071], [4.904, 4.179, 19.279], [5.639, 10.02, 20.21], [3.646, 9.363, 16.446], [6.166, 9.381, 17.421], [3.075, 9.005, 13.993], [7.799, 0.453, 18.496], [7.745, 0.506, 16.154], [4.304, 1.725, 18.95], [9.28, 7.123, 18.941], [2.223, 0.529, 15.192], [10.278, 1.598, 15.915], [8.661, 7.269, 17.571], [9.409, 6.686, 16.402], [5.895, 6.823, 14.334], [7.518, 10.021, 17.283], [5.436, 2.748, 19.198], [5.938, 8.196, 15.004], [9.778, 3.402, 14.441], [6.578, 2.751, 18.159], [0.187, 10.312, 12.382], [4.855, 6.72, 13.169], [3.049, 7.336, 12.43], [10.304, 8.183, 13.657]]}, "structure_after_r2SCAN": {"cell_angstrom": [10.5, 10.5, 31.0], "elements": "Si O Si O O O O Si Si Si O Si Si O O O O O Si O O O Si Si O O Si O O Si Si O Si O O O O O Si O O Si O O O O O Si Si O O O O Si Si O O O O O O Si Si O O O O Si O Si O O O Hf Hf O Hf Hf O Hf Hf O O O O O O O O O Hf Hf Hf O O O O O O O Hf Hf Hf Hf O O O O Hf O O O Hf O O Hf O O O O O Hf O O O O O Hf O O O O Hf O Hf Hf Hf Hf O O O O O Hf O O P P O O O O O O O O O O O P O P P P O Po O O O Po O", "tags": "111110010000110110011101010101100001001110000101001011000001110010111011222111211211211111222111121211121212111112122212112122121112111112111221111111111111111111111111111", "positions_angstrom": [[6.464, 6.722, 10.066], [1.894, 6.463, 13.449], [1.248, 3.721, 10.887], [1.066, 10.276, 17.134], [7.306, 0.186, 10.265], [4.228, 0.771, 6.346], [3.615, 0.023, 8.701], [10.35, 6.462, 10.534], [8.544, 1.323, 6.462], [1.654, 8.799, 6.967], [7.317, 7.693, 6.444], [6.32, 3.353, 6.498], [8.02, 5.633, 12.433], [6.972, 2.84, 10.45], [10.498, 6.438, 8.888], [6.629, 5.747, 11.33], [8.885, 6.313, 11.136], [3.289, 8.769, 6.797], [4.272, 9.977, 7.316], [6.796, 8.222, 10.529], [3.847, 0.873, 12.257], [9.443, 5.56, 13.483], [1.027, 1.058, 6.178], [5.672, 2.99, 9.497], [3.034, 5.487, 8.363], [4.522, 2.006, 10.047], [7.544, 6.204, 7.086], [0.261, 8.028, 11.168], [8.376, 9.32, 8.327], [5.241, 0.687, 13.055], [7.359, 2.599, 12.0], [3.107, 3.1, 7.472], [0.102, 6.146, 7.308], [7.594, 2.522, 5.914], [7.888, 10.376, 6.046], [8.58, 1.503, 12.178], [9.104, 5.886, 6.779], [1.35, 9.315, 8.508], [3.294, 1.762, 11.051], [9.884, 0.4, 10.086], [0.675, 5.204, 11.156], [2.081, 4.222, 8.008], [1.308, 1.248, 7.783], [0.946, 4.78, 7.0], [2.177, 1.953, 5.399], [2.64, 3.173, 11.534], [8.712, 1.345, 8.107], [7.15, 9.495, 11.363], [7.343, 9.203, 7.047], [6.665, 4.953, 6.506], [6.134, 2.012, 12.876], [1.139, 9.95, 5.919], [6.065, 9.914, 12.46], [3.99, 5.669, 9.664], [8.544, 0.18, 9.231], [5.803, 9.532, 7.438], [6.145, 2.661, 7.977], [0.892, 7.412, 6.658], [7.179, 6.339, 8.665], [7.877, 3.976, 12.608], [1.347, 3.591, 9.291], [10.019, 1.147, 11.517], [2.012, 0.276, 8.895], [4.918, 3.121, 5.661], [3.194, 5.785, 11.052], [10.025, 1.533, 5.818], [2.046, 0.918, 10.373], [1.288, 1.124, 16.29], [5.039, 4.448, 9.556], [3.613, 2.255, 6.172], [4.91, 6.983, 9.59], [0.192, 2.606, 11.467], [2.273, 10.055, 23.601], [9.279, 8.384, 24.731], [0.54, 5.947, 23.122], [3.804, 7.095, 17.291], [9.288, 3.038, 22.508], [2.201, 8.612, 17.503], [9.288, 4.958, 23.628], [1.446, 3.234, 18.672], [5.66, 7.724, 17.071], [7.529, 7.139, 24.859], [6.055, 5.965, 15.816], [4.04, 3.989, 22.094], [5.777, 1.992, 24.305], [8.784, 9.207, 17.033], [7.572, 4.042, 22.151], [7.224, 6.577, 13.584], [2.241, 7.578, 19.21], [8.402, 3.698, 15.571], [4.02, 0.656, 24.138], [7.521, 0.656, 24.149], [5.776, 8.392, 24.724], [7.411, 1.482, 22.33], [6.211, 2.601, 20.414], [7.477, 7.186, 17.795], [3.869, 6.588, 21.143], [4.031, 9.578, 25.441], [0.536, 9.33, 21.574], [9.279, 1.988, 24.321], [0.449, 0.547, 20.551], [8.466, 2.543, 17.177], [3.943, 0.614, 20.341], [4.04, 5.95, 23.121], [0.487, 6.776, 21.229], [2.278, 1.992, 24.303], [0.672, 4.713, 15.386], [2.268, 7.485, 22.924], [3.779, 6.129, 19.16], [4.002, 1.459, 22.184], [7.589, 6.801, 21.165], [7.607, 9.295, 21.421], [2.263, 3.067, 22.517], [5.79, 4.964, 23.618], [1.993, 2.221, 20.33], [0.518, 0.654, 24.148], [5.77, 7.484, 22.918], [4.029, 7.137, 24.862], [3.984, 9.257, 21.349], [0.525, 9.574, 25.449], [2.228, 10.171, 19.717], [7.707, 0.581, 20.473], [7.519, 9.577, 25.45], [5.377, 7.623, 19.163], [2.288, 4.962, 23.62], [0.53, 7.133, 24.868], [9.378, 9.964, 19.897], [7.544, 5.948, 23.121], [0.531, 4.018, 22.067], [9.327, 1.927, 20.703], [10.009, 3.084, 18.22], [5.778, 10.057, 23.589], [0.344, 6.628, 14.853], [2.284, 4.916, 18.743], [2.184, 8.279, 21.073], [9.307, 8.017, 20.908], [5.831, 3.104, 22.546], [2.275, 8.387, 24.73], [2.097, 2.213, 17.153], [1.418, 7.64, 16.093], [0.66, 1.474, 22.356], [9.282, 7.481, 22.923], [9.273, 10.051, 23.604], [5.851, 8.342, 20.989], [4.781, 0.432, 14.59], [8.612, 9.142, 12.028], [10.11, 8.913, 12.324], [3.465, 10.148, 14.985], [5.077, 4.52, 19.164], [5.791, 10.357, 20.05], [3.701, 9.594, 16.386], [6.327, 9.665, 17.166], [3.17, 9.113, 13.926], [7.917, 0.748, 18.312], [7.891, 0.814, 15.956], [4.455, 2.077, 18.824], [9.739, 7.57, 18.737], [2.316, 0.696, 15.006], [10.438, 1.809, 15.682], [8.882, 7.643, 17.5], [9.38, 6.941, 16.257], [5.988, 6.712, 14.503], [7.674, 10.328, 17.082], [5.589, 3.087, 19.071], [5.802, 8.172, 14.897], [9.945, 3.558, 14.358], [6.704, 3.087, 17.998], [0.218, 10.37, 12.339], [4.751, 6.173, 13.671], [3.399, 7.251, 12.58], [10.289, 8.312, 13.657]]}, "run_times": ["melt and quench of 2 cells with the learned potential PET-MAD, 64 runs (171 atoms): 2,550 to 6,141 s each on 4 vCPUs (AMD EPYC, Intel Xeon).", "r²SCAN relaxation, 126 runs (171 atoms): 370 to 3,231 s each on 16 vCPUs (AMD EPYC, Intel Xeon).", "HSE06 single point, 4 runs (171 atoms): 713 to 1,000 s each on 16 vCPUs (AMD EPYC)."]}